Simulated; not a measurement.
{"formula": "SrCaB2O5", "space_group": "Pbca", "property": "spin–orbit splittings at the band edges", "method": {"name": "r²SCAN with spin–orbit coupling", "program": "dft", "known_error": "In our tests on 11 semiconductors with no atom heavier than tellurium, r²SCAN's split-off energies were typically 5% under the measured ones (in Carrier and Wei, arXiv:cond-mat/0403409), while its gaps are usually too narrow, and its spin splittings have had only one test against measurement (Sakano et al., arXiv:1205.3005)."}, "notes": ["The bands, and so the gap, were made self-consistent with spin–orbit coupling, with no atom moved.", "The crystal has an inversion, which with time reversal keeps every level twofold, so no band's spins are split.", "The remaining notes are on the crystal's structure and ground state.", "The gap in r²SCAN is typically 20 to 30% too narrow, by our tests."], "values": {"r²SCAN_gap_without_the_coupling_eV": 5.45, "r²SCAN_gap_with_the_coupling_eV": 5.45, "valence_top_at": "Γ", "conduction_bottom_at": "Γ", "valence_spin_splitting_meV": 0, "valence_spin_splitting_coefficient_α_eV_Å": 0, "conduction_spin_splitting_meV": 0, "conduction_spin_splitting_coefficient_α_eV_Å": 0}, "structure": {"cell": {"a": 5.86, "b": 12.705, "c": 12.147}, "sites": [["Sr", "8c", 0.1131, 0.0845, 0.1205], ["Ca", "8c", 0.122, 0.2377, 0.868], ["B", "8c", 0.1188, 0.1756, 0.6108], ["B", "8c", 0.1236, 0.5128, 0.8793], ["O", "8c", 0.0032, 0.7298, 0.8124], ["O", "8c", 0.0879, 0.066, 0.6017], ["O", "8c", 0.1071, 0.0831, 0.3307], ["O", "8c", 0.1779, 0.0591, 0.911], ["O", "8c", 0.2271, 0.7249, 0.5447]], "relaxed_in": "r²SCAN", "starting_structure": "a guess, made by putting other elements into another crystal's structure, and relaxing or resizing it with learned potentials"}, "ground_state": {"method": "r²SCAN", "program": "dft", "energy_above_hull_meV_per_atom": 0, "magnetic_order": "none"}, "notes_on_the_results": {"notes": ["Without the coupling, neither edge is a threefold level that lies clear of the other bands, so no split-off energy is given."]}, "run_times": {"this_property": ["r²SCAN+SOC single point with band energies (72 atoms, 12 k-points, with a search for the band edges over many further k-points): 86 s on 16 vCPUs (AMD EPYC)."]}}